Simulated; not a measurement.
{"formula": "LaFe2Ga2B", "space_group": "P4/mmm", "property": "orbital make-up of the electronic states", "method": {"name": "r²SCAN, with Löwdin's projections of the states", "program": "our DFT code", "known_error": "In our tests on 61 crystals, our DFT code and VASP agreed within 0.05 eV on a centre and 1 point on a share nine times in ten, but another choice of orbitals often changes a share by 10 to 60% of itself, and typically moves a centre by 0.1 eV, or by 0.3 for an early metal's d and 0.7 for a metal's p."}, "notes": ["Our DFT code projects the states on free atoms' orbitals, made orthogonal by Löwdin's method, and our own script averages over energy, so counts and shares are approximate.", "A shell's centre is the mean energy of the middle 80% of its filled states, over all its element's atoms, and its marks are the means around their 10% and 90% points. Its count includes its share of the bonds, so a formally empty shell has one too.", "Energies are from the Fermi level, and states are counted down to −12 eV, or −17 for La 5d, Ga 4s, Ga 4p and B 2p. A shell may have gaps between its marks, so its centre is a mean and needn't be a level. Weight in a distant band can pull a mark far out, and the centre too.", "Densities of states are of both spins, and are converged to about 5%, except beside narrow peaks and in dips. Those at the Fermi level are averaged over about 0.1 eV, so beside a steep edge they take in its tail.", "The rest of the states lies in shells that aren't named, such as most elements' outer s, or in no orbital, as between the atoms. Most metals' empty p shells aren't projected on, so their neighbours' counts and shares take in part of that weight.", "The d shell of La is wide enough to take in part of the neighbours' states, so its weight in the filled states and at the Fermi level can be too high.", "The f shell of La is empty in the free atom, so its count is mixed in from other states, and its weight in the filled states and at the Fermi level depends much on the projection.", "The remaining notes are on the crystal's structure and ground state.", "r²SCAN puts the magnetic metals Cr, Fe and Co too low in energy beside many of their compounds, so one that has been made can seem unstable, most of all where that element is among its competing phases.", "r²SCAN can give a metal moments that are too large, or that the real one lacks, and can choose the wrong order."], "caution": "The crystal's structure or ground state is in some doubt; see the notes after the results.", "values": {"filled_shells": {"La 5d": {"electrons_per_atom": 2.3, "centre_eV": -2.62, "lower_mark_eV": -7.3, "upper_mark_eV": -0.3}, "La 4f": {"electrons_per_atom": 0.2, "centre_eV": -1.9, "lower_mark_eV": -5.4, "upper_mark_eV": -0.3}, "Fe 3d": {"electrons_per_atom": 6.7, "centre_eV": -2.55, "lower_mark_eV": -4.5, "upper_mark_eV": -0.7}, "Ga 4s": {"electrons_per_atom": 1.1, "centre_eV": -6.65, "lower_mark_eV": -8.9, "upper_mark_eV": -3.7}, "Ga 4p": {"electrons_per_atom": 2.2, "centre_eV": -2.86, "lower_mark_eV": -8.3, "upper_mark_eV": -0.7}, "B 2p": {"electrons_per_atom": 2.5, "centre_eV": -3.2, "lower_mark_eV": -6.4, "upper_mark_eV": -1.2}}, "states_at_the_fermi_level_per_eV_per_atom": 0.34, "mean_states_per_eV_per_atom_in_ranges_from_the_fermi_level": {"−1.5 to 0 eV": 0.65, "−0.3 to 0 eV": 0.45, "0 to 0.3 eV": 0.47, "0 to 1.5 eV": 0.56}, "shares_at_the_fermi_level_percent": {"Fe 3d": 38, "La 5d": 34, "Ga 4p": 16, "B 2p": 4, "La 4f": 2, "Ga 4s": 1, "the rest": 5}, "states_at_the_fermi_level_per_eV_per_atom_of_its_element": {"La 5d": 0.7, "La 4f": 0.04, "Fe 3d": 0.4, "Ga 4s": 0.012, "Ga 4p": 0.16, "B 2p": 0.08}}, "structure": {"cell": {"a": 4.072, "c": 5.707}, "sites": [["La", "1a", 0, 0, 0], ["Fe", "2e", 0, 0.5, 0.5], ["Ga", "2h", 0.5, 0.5, 0.2407], ["B", "1b", 0, 0, 0.5]], "relaxed_in": "r²SCAN", "starting_structure": "a calculated one from the Alexandria database"}, "ground_state": {"method": "r²SCAN", "program": "our DFT code", "energy_above_hull_meV_per_atom": 191, "magnetic_order": "antiferromagnetic"}, "notes_on_the_results": {"notes": ["Within 1.5 eV of the Fermi level the density of states, per eV and atom and averaged over about 0.1 eV, is highest (0.88) at −1.40 eV. Within 1.5 eV of the Fermi level it is lowest (0.32) at −1.10 eV.", "The remaining notes are on the crystal's structure and ground state.", "In its magnetic order, a distortion strains the crystal by up to 1.0%, which is averaged out in the structure that is given."]}, "run_times": {"this_property": ["Our DFT code, r²SCAN single point with density of states (12 atoms, 6×6×6 k-mesh, 12×12×12 k-mesh for the density of states, spin-polarised): 95 s on 16 vCPUs (Intel Xeon)."]}}